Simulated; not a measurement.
{"formula": "ZrGe2O6", "space_group": "C2/c", "property": "point defect", "of": {"defect": "Yb on Zr's site"}, "method": {"name": "r²SCAN supercell at one k-point, searched from several starting structures in PBEsol, corrected for its size, and set against HSE06's band edges", "program": "VASP 6.6.1, with our DFT code for the band edges and the permittivity, and pydefect 0.10.1 for the correction", "known_error": "Levels of a 4f shell weren't checked against measurement, but in r²SCAN Eu's lay 1.1 and 2.9 eV nearer the valence band, in two crystals, than an empirical model of spectra puts them; formation energies were 0.5 eV off for Schottky and Frenkel pairs, nearly all in halides, and a like calculation of neutral oxygen vacancies was 0.8 eV off."}, "notes": ["Charges from +2 to −2 were calculated, in a supercell of 72 atoms whose images lie 10.2 Å apart. There, at one mean-value k-point, away from Γ, VASP relaxed 15 defect structures with PBEsol, and then, with r²SCAN, the best at each charge that the defect held. A relaxation stops, often at its first step in the second functional, once it is predicted to gain under 4 meV more in the first or 8 meV in the second, and that gain is counted. One that runs out of steps may have up to 50 meV left. The size correction (after Kumagai and Oba) uses a static permittivity of 7.7 to 9.5 by axis.", "Each charge's spin was chosen at a k-point that splits degenerate levels, and in PBEsol unless another came close there, so a higher one may be the true one. Only the nearest neighbours are listed, so longer bonds may be left out.", "The remaining notes are on the crystal's structure and ground state.", "The gap in r²SCAN is typically 20 to 30% too narrow, by our tests."], "caution": "Some of these results are doubtful; see the notes after them.", "structure": {"cell": {"a": 10.239, "b": 9.358, "c": 5.659, "beta": 109.38}, "sites": [["Zr", "4e", 0, 0.1094, 0.25], ["Ge", "8f", 0.2014, 0.4182, 0.2507], ["O", "8f", 0.1159, 0.0618, 0.6303], ["O", "8f", 0.1339, 0.492, 0.9538], ["O", "8f", 0.1455, 0.2426, 0.23]], "relaxed_in": "r²SCAN", "starting_structure": "a calculated one from the Alexandria database"}, "values": {"stable_charges": null, "transition_levels": null, "formation_energy_with_fermi_level_at_valence_band_top_eV": null, "formation_energy_with_fermi_level_in_mid_gap_eV": null}, "ground_state": {"method": "r²SCAN", "program": "our DFT code", "energy_above_hull_meV_per_atom": 69, "magnetic_order": "none"}, "notes_on_the_results": {"notes": ["The band edges are HSE06's, by our DFT code, 6.1 eV apart. Aligned by the mean electrostatic potential, HSE06's valence-band top lies 0.83 eV below r²SCAN's, and its conduction-band bottom 0.37 eV above r²SCAN's, whose gap is 4.86 eV with the supercell's settings. Unless it is said below, a deep level stays put while those edges move, so its depth changes by that edge's shift.", "The defect's levels aren't settled, since at a charge of 0, −1 and −2 a run didn't finish or didn't settle, and at a charge of +2 the whole cell rearranged. Started from the same rearrangement, the perfect supercell gains nothing that matters in PBEsol, so the rearrangement is the defect's own, and reaches too far for this cell.", "The study goes on without counting those runs of the defect, so none of the numbers below is settled. That leaves no calculated state at a charge of +2 and −2, though one there may be stable. It may lie far lower, so any formation energy below may be far too high, and any charge beyond those that were calculated is a guess. As the Fermi level rises through the gap, the defect's charge goes from +1 to 0, then −1. (+1/0) lies 0.66 eV above the valence-band top and 5.39 eV below the conduction-band bottom. (0/−1) lies 1.50 eV above the valence-band top and 4.55 eV below the conduction-band bottom.", "At a charge of −1, with one unpaired electron and 95% of the atoms' spin on one Yb, it has 6 O at 2.10 to 2.30 Å, where Zr had 6 O at 1.97 to 2.23 Å. At a charge of 0, with two unpaired electrons and 56% of the atoms' spin on one Yb, it has 6 O at 2.07 to 2.24 Å, where Zr had 6 O at 1.97 to 2.23 Å. At a charge of +1, with three unpaired electrons and 65% of the atoms' spin on one Yb and two O, it has 6 O at 2.13 to 2.22 Å, where Zr had 6 O at 1.97 to 2.23 Å.", "Formation energy, not settled: 0.63 eV with the Fermi level in mid-gap (1.49 eV at the valence-band top and −2.40 eV at the conduction-band bottom), under the conditions of growth that favour the defect most, with chemical potentials, counted from the elements at 0 K, of −7.60 eV for Yb and −9.15 eV for Zr, in equilibrium with O₂ gas at 1000 K and 1 bar, solid ZrGeO₄ from the Materials Project and solid Yb₂Ge₂O₇ from the Materials Project. Where the energy is below zero, the defect would form until it had moved the Fermi level. These energies put the crystal 69 meV per atom above its competing phases of other formulas, so it is taken as level with them, which narrows the chemical potentials' range or fixes them.", "At a charge of 0 the defect can capture an electron from the conduction-band bottom, which frees 4.55 eV. Its luminescence isn't settled, since its levels aren't, so these numbers are only for information. The atoms then move, by 1.7 amu^½ Å in mass-weighted distance, and give 0.66 eV to phonons, so the emission peaks at 3.90 eV. Of that relaxation, 0.36 eV is the correction for the cell's size, mostly for the ions' polarisation beyond it. The motion and its forces are only those within the cell. By the forces that set off that motion, the phonons' mean energy is 75 meV, and so the Huang–Rhys factor is 8.7. That makes the band 0.52 eV wide at half its height in the cold, and 0.55 eV at 300 K. The two states' parabolas cross 5.8 eV up, which is the classical barrier to capture without light. Any error in HSE06's gap passes into these energies.", "At a charge of +2, 0, −1 and −2 at least one starting structure didn't settle, or rearranged the whole cell, and is left out. Where Yb has a partly filled d or f shell, its levels are less sure, since r²SCAN misplaces such a shell. Spin–orbit coupling is left out, though it is strong in the f shell of Yb."]}, "run_times": {"this_property": ["Our DFT code, r²SCAN single point (18 atoms, 36 k-points): 9 s on 4 vCPUs (AMD EPYC).", "Our DFT code, HSE06 single point with band energies (18 atoms, 24 k-points, bands at 1 k-point): 59 s on 16 vCPUs (AMD EPYC).", "Our DFT code, r²SCAN single point with band energies (18 atoms, 75 k-points, bands at 4 k-points): 16 s on 4 vCPUs (AMD EPYC).", "Our DFT code, r²SCAN DFPT Γ-point phonons, permittivity and Born charges with their ground state (18 atoms, 36 k-points, further k-points of its own for the field's response): 51 s on 16 vCPUs (AMD EPYC).", "pydefect, finite-size charge corrections, 9 runs: 2 to 3 s each on 4 vCPUs (AMD EPYC), summing to 20 s.", "Its runs, timed or not, include those on the perfect crystal, and any on an element, but not those behind its hull of competing phases."]}}